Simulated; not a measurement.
{"series": "Exchange of hydroxide, oxide or water for H₂O₂, to give Hf(IV) with n × peroxide, at a net charge of −2", "what_changes": "the number of ligands, n", "about": "These values are gathered from the members' own records, and the series may have further members that aren't given here. A pair of members is compared in the methods that have both. The methods disagree on it if two put it in opposite orders, each by more than any stated margin, and it's otherwise too close to tell if one is within that margin. Signs are counted likewise. A percentage is null where the mean size is within the margin. Agreement between methods doesn't show that they're right.", "quantities": [{"quantity": "log₁₀ K of exchange, with 12 outer waters", "methods_and_checks": ["Single points in def2-TZVPD and SMD water, with any CCSD(T) in a local approximation (DLPNO) and near its basis limit, on B3LYP-D4's structures and vibrations of the lowest forms that a learned potential proposed, at 25 °C. Any CCSD(T) has ωB97M-V's outer waters. All methods share their arrangements, which scatter by about 6 kJ/mol a solute, so small differences between members may be chance. We found too few measured constants of this sort to check it. As a rough guide, this is the check of our binding constants. Against 553 binding constants that were measured, or follow from measured constants, ωB97M-V's values with 12 outer waters were 2.5 powers of ten off on average (50% of their mean size), with a mean error of +1.8."], "members": [{"member": "n = 1", "note": "[Hf(OH)₆]²⁻ + H₂O₂ ⇌ [Hf(O₂)(OH)₄(H₂O)]²⁻ + H₂O. Its record lists a doubt.", "ωB97M-V": 4.5, "PBE0-D3(BJ)": 5.0, "r²SCAN-D4": 6.1, "CCSD(T)": 6.8}, {"member": "n = 2", "note": "[Hf(O₂)(OH)₄(H₂O)]²⁻ + H₂O₂ ⇌ [Hf(HO₂)(O₂)(OH)₃(H₂O)]²⁻ + H₂O.", "ωB97M-V": 2.3, "PBE0-D3(BJ)": 2.6, "r²SCAN-D4": 1.9, "CCSD(T)": 2.6}, {"member": "n = 3", "note": "[Hf(HO₂)(O₂)(OH)₃(H₂O)]²⁻ + H₂O₂ ⇌ [Hf(HO₂)₂(O₂)(OH)₂]²⁻ + 2 H₂O.", "ωB97M-V": 1.8, "PBE0-D3(BJ)": 3.9, "r²SCAN-D4": 3.3, "CCSD(T)": 3.1}], "agreement": {"margin": 0.5, "all methods": {"on_each_member's_sign": {"agree": 3, "disagree": 0}, "on_each_pair's_order": {"agree": 2, "disagree": 0, "too_close_to_tell": 1}}, "PBE0-D3(BJ) against ωB97M-V": {"on_each_member's_sign": {"agree": 3, "disagree": 0}, "on_each_pair's_order": {"agree": 2, "disagree": 0, "too_close_to_tell": 1}, "mean_difference": 0.967, "mean_absolute_difference_as_percent_of_the_mean_size": 33.7, "mean_absolute_difference_in_changes_between_members_as_percent_of_their_mean_size": 66.7}, "r²SCAN-D4 against ωB97M-V": {"on_each_member's_sign": {"agree": 3, "disagree": 0}, "on_each_pair's_order": {"agree": 2, "disagree": 0, "too_close_to_tell": 1}, "mean_difference": 0.9, "mean_absolute_difference_as_percent_of_the_mean_size": 40.7, "mean_absolute_difference_in_changes_between_members_as_percent_of_their_mean_size": 74.1}, "CCSD(T) against ωB97M-V": {"on_each_member's_sign": {"agree": 3, "disagree": 0}, "on_each_pair's_order": {"agree": 2, "disagree": 0, "too_close_to_tell": 1}, "mean_difference": 1.3, "mean_absolute_difference_as_percent_of_the_mean_size": 45.3, "mean_absolute_difference_in_changes_between_members_as_percent_of_their_mean_size": 74.1}}}, {"quantity": "log₁₀ K of exchange, with no outer waters", "methods_and_checks": ["Single points in def2-TZVPD and SMD water, with any CCSD(T) in a local approximation (DLPNO) and near its basis limit, on B3LYP-D4's structures and vibrations of the lowest forms that a learned potential proposed, at 25 °C. Each species' form was chosen by ωB97M-V, allowing for outer waters, and so needn't be its lowest without them, or in another method. We found too few measured constants of this sort to check it. As a rough guide, this is the check of our binding constants. Against 553 binding constants that were measured, or follow from measured constants, ωB97M-V's values with no outer waters were 9.3 powers of ten off on average (185% of their mean size), with a mean error of +9.3."], "members": [{"member": "n = 1", "note": "[Hf(OH)₆]²⁻ + H₂O₂ ⇌ [Hf(O₂)(OH)₄(H₂O)]²⁻ + H₂O. Its record lists a doubt.", "ωB97M-V": 2.8, "PBE0-D3(BJ)": 3.0, "r²SCAN-D4": 4.7, "LC-ωPBE-D3(BJ)": 2.0, "CCSD(T)": 5.1}, {"member": "n = 2", "note": "[Hf(O₂)(OH)₄(H₂O)]²⁻ + H₂O₂ ⇌ [Hf(HO₂)(O₂)(OH)₃(H₂O)]²⁻ + H₂O.", "ωB97M-V": 2.3, "PBE0-D3(BJ)": 2.7, "r²SCAN-D4": 3.7, "LC-ωPBE-D3(BJ)": 2.0, "CCSD(T)": 2.6}, {"member": "n = 3", "note": "[Hf(HO₂)(O₂)(OH)₃(H₂O)]²⁻ + H₂O₂ ⇌ [Hf(HO₂)₂(O₂)(OH)₂]²⁻ + 2 H₂O.", "ωB97M-V": 3.3, "PBE0-D3(BJ)": 4.0, "r²SCAN-D4": 3.8, "LC-ωPBE-D3(BJ)": 3.6, "CCSD(T)": 4.6}], "agreement": {"margin": 0.5, "all methods": {"on_each_member's_sign": {"agree": 3, "disagree": 0}, "on_each_pair's_order": {"agree": 0, "disagree": 1, "too_close_to_tell": 2}}, "PBE0-D3(BJ) against ωB97M-V": {"on_each_member's_sign": {"agree": 3, "disagree": 0}, "on_each_pair's_order": {"agree": 1, "disagree": 0, "too_close_to_tell": 2}, "mean_difference": 0.433, "mean_absolute_difference_as_percent_of_the_mean_size": 15.5, "mean_absolute_difference_in_changes_between_members_as_percent_of_their_mean_size": 50.0}, "r²SCAN-D4 against ωB97M-V": {"on_each_member's_sign": {"agree": 3, "disagree": 0}, "on_each_pair's_order": {"agree": 0, "disagree": 0, "too_close_to_tell": 3}, "mean_difference": 1.27, "mean_absolute_difference_as_percent_of_the_mean_size": 45.2, "mean_absolute_difference_in_changes_between_members_as_percent_of_their_mean_size": 140.0}, "LC-ωPBE-D3(BJ) against ωB97M-V": {"on_each_member's_sign": {"agree": 3, "disagree": 0}, "on_each_pair's_order": {"agree": 1, "disagree": 0, "too_close_to_tell": 2}, "mean_difference": -0.267, "mean_absolute_difference_as_percent_of_the_mean_size": 16.7, "mean_absolute_difference_in_changes_between_members_as_percent_of_their_mean_size": 110.0}, "CCSD(T) against ωB97M-V": {"on_each_member's_sign": {"agree": 3, "disagree": 0}, "on_each_pair's_order": {"agree": 1, "disagree": 0, "too_close_to_tell": 2}, "mean_difference": 1.3, "mean_absolute_difference_as_percent_of_the_mean_size": 46.4, "mean_absolute_difference_in_changes_between_members_as_percent_of_their_mean_size": 200.0}}}, {"quantity": "the product's shortest bond from the centre to that ligand, in Å", "methods_and_checks": ["B3LYP-D4 in C-PCM water, with no outer waters. Each species' form was chosen by ωB97M-V, allowing for outer waters, and so needn't be its lowest without them, or in another method."], "members": [{"member": "n = 1", "note": "In [Hf(O₂)(OH)₄(H₂O)]²⁻.", "B3LYP-D4": 2.089}, {"member": "n = 2", "note": "In [Hf(HO₂)(O₂)(OH)₃(H₂O)]²⁻.", "B3LYP-D4": 2.075}, {"member": "n = 3", "note": "In [Hf(HO₂)₂(O₂)(OH)₂]²⁻.", "B3LYP-D4": 2.067}]}]}